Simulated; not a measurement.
{"formula": "Yb2Ge2O7", "space_group": "Fd-3m", "property": "lattice thermal conductivity", "of": {"temperature_K": 300}, "method": {"name": "the phonons' Boltzmann equation with three-phonon, four-phonon and isotope scattering but none by spins, and wave-like tunnelling between branches, on forces from r²SCAN", "program": "The DFT code, phono3py 4.13 and FourPhonon 1.3, with our own scripts for the force constants", "known_error": "In our test of r²SCAN near 300 K on 44 crystals that are bonded in three dimensions, it lay typically 13% above single crystals' measured values and 50% above polycrystals', and one in ten was off by a factor of 2. None of those was a metal or a magnet, or held hydrogen."}, "notes": ["The conductivity is a mean over directions, for the perfect lattice as it is at 0 K, whether or not that survives to this temperature.", "The force constants were fitted to the forces in 32 randomly displaced supercells, with Born charges found by perturbation theory with PBEsol+U, on the crystal as relaxed in that, with a U of 5.4 eV on Yb.", "The forces are those of the ferromagnetic state that was calculated, at 0 K. Heat that the spins carry is left out, and so is their scattering of phonons. That scattering would lower the lattice's part, above all where the spins are disordered. In our test at 300 K, MnF₂, MnO and MnTe, and NiO and Fe₂O₃ with a U, came out at 0.7 to 1.4 times their measured conductivities, but Cr₂O₃ at 3.4 times.", "The strongest bonds set the cubic forces' share, which says little of a loosely held atom.", "The carriers' medians are weighted by the heat that each mode carries, and that of the free path needn't be the product of the other two. These medians follow whichever modes still carry the heat, so more scattering can raise them.", "Branches are counted from the lowest at each wavevector.", "The phonons' mesh has 343 wavevectors, and a listed mode's share of the heat is that of all its equivalent wavevectors together. The modes nearest Γ also stand for the longer waves that the mesh misses, so their shares, and those of the lowest frequencies, depend on the mesh.", "Tunnelling between branches is in the conductivity, and is left out of the shares of the heat and of the medians.", "The heat capacity and the diffusivity too are the vibrations' alone.", "Wavevectors q are in the reciprocal axes of the conventional cell.", "The values leave out spin–orbit coupling.", "The remaining notes are on the crystal's structure and ground state.", "r²SCAN binds trivalent Yb too weakly, by about 0.6 eV for each Yb atom beyond its usual error, and divalent YbCl₂ by 0.4, in our tests against measurement. It also puts Yb's filled 4f levels too high, which narrows the gap of a compound of divalent Yb or closes it.", "Beside the open 4f shell of trivalent Ce, Eu or Yb, the gap in r²SCAN usually opens at the 4f levels, and was 4 to 8 times too narrow in our tests on five oxides.", "With spin–orbit coupling a gap in r²SCAN is usually too narrow, so it needn't be nearer the real one than the gap without.", "r²SCAN can choose the wrong magnetic order, or give one to a crystal that really has none."], "caution": "Some of these results are doubtful; see the notes after them.", "values": {"conductivity_W_per_m_K": 7.1, "isotopically_pure_conductivity_W_per_m_K": 7.2, "conductivity_in_100_nm_grains_W_per_m_K": 4.2, "frequency_below_which_heat_is_carried_in_100_nm_grains_cm-1": {"50%": 86, "90%": 276}, "percent_of_heat_by_the_lowest_three_branches_in_100_nm_grains": 46, "lattice_thermal_diffusivity_mm2_per_s": 2.5, "isochoric_heat_capacity_MJ_per_m3_K": 2.85, "heat_carriers": {"median_free_path_nm": 54, "median_speed_km_per_s": 3.6, "median_lifetime_ps": 17, "percent_of_heat_capacity_that_carries_half_the_heat": 0.46}, "frequency_below_which_heat_is_carried_cm-1": {"50%": 61, "90%": 222}, "percent_of_heat_by_frequency_cm-1": {"0 to 50": 23, "50 to 100": 53, "100 to 150": 5, "150 to 200": 6, "200 to 250": 6, "250 to 300": 2, "over 300": 5}, "percent_of_heat_by_branch": {"1": 18, "2": 23, "3": 25, "4": 1, "5": 1, "6": 11, "7 to 66": 23}, "modes_that_carry_the_most_heat": [{"branch": 3, "at": "q = (2/7, 0, 0)", "equivalent_wavevectors": 6, "frequency_cm-1": 64, "speed_km_per_s": 6.0, "lifetime_ps": 50, "percent_of_heat": 14.2}, {"branch": 3, "at": "q = (1/7, 1/7, 1/7)", "equivalent_wavevectors": 8, "frequency_cm-1": 55, "speed_km_per_s": 6.2, "lifetime_ps": 22, "percent_of_heat": 9.4}, {"branch": 2, "at": "q = (1/7, 1/7, 1/7)", "equivalent_wavevectors": 8, "frequency_cm-1": 32, "speed_km_per_s": 3.6, "lifetime_ps": 56, "percent_of_heat": 8.3}, {"branch": 1, "at": "q = (1/7, 1/7, 1/7)", "equivalent_wavevectors": 8, "frequency_cm-1": 32, "speed_km_per_s": 3.6, "lifetime_ps": 56, "percent_of_heat": 8.3}, {"branch": 2, "at": "q = (2/7, 2/7, 0)", "equivalent_wavevectors": 12, "frequency_cm-1": 51, "speed_km_per_s": 3.1, "lifetime_ps": 46, "percent_of_heat": 5.7}, {"branch": 6, "at": "q = (3/7, 1/7, 1/7)", "equivalent_wavevectors": 24, "frequency_cm-1": 97, "speed_km_per_s": 4.4, "lifetime_ps": 12, "percent_of_heat": 5.6}, {"branch": 6, "at": "q = (2/7, 2/7, 0)", "equivalent_wavevectors": 12, "frequency_cm-1": 86, "speed_km_per_s": 5.0, "lifetime_ps": 11, "percent_of_heat": 3.5}, {"branch": 2, "at": "q = (3/7, 1/7, 1/7)", "equivalent_wavevectors": 24, "frequency_cm-1": 58, "speed_km_per_s": 3.0, "lifetime_ps": 14, "percent_of_heat": 3.0}], "heat_capacity_weighted_anharmonic_linewidth_percent_of_frequency": 2.0, "cubic_forces_at_classical_thermal_displacements_percent_of_harmonic": 12, "four_phonon_percent_of_heat_carrying_phonons_scattering": 6, "tunnelling_percent_of_conductivity": 8}, "structure": {"origin_choice": 2, "cell": {"a": 9.83}, "sites": [["Yb", "16c", 0, 0, 0], ["Ge", "16d", 0.5, 0.5, 0.5], ["O", "8a", 0.125, 0.125, 0.125], ["O", "48f", 0.4222, 0.125, 0.125]], "relaxed_in": "r²SCAN", "starting_structure": "a measured one from the Crystallography Open Database"}, "ground_state": {"method": "r²SCAN", "program": "dft", "energy_above_hull_meV_per_atom": 0, "magnetic_order": "ferromagnetic", "kind_of_order_is_decided_in_this_method": false}, "notes_on_the_results": {"notes": ["The conductivity would be 6% higher without four-phonon scattering, and unchanged in the relaxation-time approximation.", "Our own correction for the longest sound waves, which phono3py's mesh samples poorly, gives 19% of the conductivity.", "The grains' walls are taken to scatter every phonon. The conductivity in grains includes 0.56 W/(m K) of tunnelling, which was calculated again with the walls' scattering added to the modes' widths.", "Tunnelling isn't calculated again for the mean values without four-phonon scattering and with one isotope of each element, but is held at 0.56 W/(m K).", "By the fitted force constants, the lowest optical mode at Γ is 72 cm⁻¹, with 99% of its kinetic energy on Yb; and the lowest mode of the waves that double the cell, at L, is 72 cm⁻¹, moving the atoms mostly across the wavevector, with 100% of its kinetic energy on Yb. A mode can be low because its atoms are heavy, so these shares needn't show which atom is held most loosely.", "The fitted force constants give no imaginary phonon.", "Its harmonic spectrum, by frozen waves, isn't settled, since shifts of the atoms by about 0.003 Å changed the energy or the moments by more than harmonic forces allow. So its stability isn't known, and the same may have spoilt the numbers here.", "The remaining notes are on the crystal's structure and ground state.", "The magnetic order is undecided, since the lowest states are too close to rank with confidence.", "The gap depends on the order: in r²SCAN and on the same k-points, another state, with opposed spins and no net moment, has a gap that is 0.08 eV wider."]}, "run_times": {"this_property": ["Drawing of randomly displaced supercells: 1 s on 4 vCPUs (AMD EPYC).", "r²SCAN single point, 36 runs (spin-polarised): from 28 s (66 atoms, 9 k-points) to 2.6 min (110 atoms, 16 k-points) on 16 vCPUs (AMD EPYC), summing to 44 min.", "PBEsol+U single point, 5 runs (22 atoms, spin-polarised): from 8 s (3×3×3 k-mesh, light settings) to 40 s (6×6×6 k-mesh) on 4 vCPUs (AMD EPYC), summing to 1.8 min.", "PBEsol+U search for the lowest filling of the orbitals, 2 runs (22 atoms, 16 k-points, spin-polarised, light settings): 8 s to 2.1 min each on 4 vCPUs (AMD EPYC).", "PBEsol+U relaxation (22 atoms, 4×4×4 k-mesh, spin-polarised, 5 steps): 94 s on 4 vCPUs (AMD EPYC).", "PBEsol+U single point with band energies (22 atoms, 6×6×6 k-mesh, bands at 21 k-points, spin-polarised): 20 s on 16 vCPUs (AMD EPYC).", "PBEsol+U single point with band energies (22 atoms, 6×6×6 k-mesh, bands at 13 k-points, spin-polarised): 56 s on 4 vCPUs (AMD EPYC).", "PBEsol+U DFPT permittivity and Born charges with their ground state (22 atoms, 4×4×4 k-mesh, 4×4×4 k-mesh for the field's response in a reduced basis, spin-polarised): 2.4 min on 16 vCPUs (AMD EPYC).", "phono3py and FourPhonon, phonon Boltzmann transport with three-phonon scattering and randomly sampled four-phonon processes, after a fit of force constants to given forces (22 atoms, 343 three-phonon q-points): 2.6 min on 16 vCPUs (AMD EPYC).", "Together these used 14 vCPU-hours."]}}